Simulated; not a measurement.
{"formula": "K2SO4", "space_group": "Pnma", "property": "the optical frequencies, with the atoms that move in each", "method": {"name": "lattice dynamics at Γ, starting from the crystal as relaxed in r²SCAN0", "program": "our DFT code", "run_in": "r²SCAN0", "as_run": ["Our DFT code calculated the vibrations at Γ by perturbation theory in r²SCAN0, for the relaxed crystal. The force constants come from a coarser k-mesh than usual, and are corrected by the change that r²SCAN shows between the two."], "in_general": "The harmonic frequencies at the zone centre of the primitive cell are calculated in the ground state's own method and magnetic order, for a metal or an insulator. They leave out the longitudinal shift, anharmonicity and the rest of the zone, so they can't show that a crystal is stable. Against 15 or more crystals' measurements, r²SCAN's and HSE06's highest frequency was typically 2 or 3% off, more if soft. Our DFT code gives the force constants, or VASP the forces on displaced atoms, from which our own scripts take them. The scripts impose the crystal's symmetry and the acoustic sum rule, and find the modes."}, "notes": ["Our DFT code calculated the vibrations at Γ by perturbation theory in r²SCAN0, for the relaxed crystal. The force constants come from a coarser k-mesh than usual, and are corrected by the change that r²SCAN shows between the two."], "values": {"lowest_optical_vibration_at_Γ_in_cm⁻¹": 43, "highest_vibration_at_Γ_without_the_longitudinal_shift_in_cm⁻¹": 1218}, "structure": {"cell": {"a": 7.42, "b": 5.723, "c": 10.002}, "sites": [["K", "4c", 0.0106, 0.25, 0.2023], ["K", "4c", 0.3286, 0.25, 0.9108], ["S", "4c", 0.2677, 0.25, 0.5799], ["O", "4c", 0.2015, 0.25, 0.4409], ["O", "4c", 0.4648, 0.25, 0.5827], ["O", "8d", 0.1989, 0.0403, 0.6479]], "relaxed_in": "r²SCAN0", "starting_structure": "a measured one from the Crystallography Open Database"}, "notes_on_the_results": {"notes": ["Optical vibrations at Γ in cm⁻¹, each with the element that has the largest share of its kinetic energy: 43 (65% O), 50 (55% O), 70 (42% K), 72 (51% O), 76 (49% O), 83 (85% O), 89 (49% O), 91 (53% K), 92 (79% O), 97 (40% O), 102 (73% K), 103 (55% O), 103 (70% K), 105 (83% O), 107 (88% O), 109 (56% K), 111 (87% K), 113 (81% K), 114 (48% K), 118 (43% O), 120 (68% O), 121 (53% O), 123 (60% K), 126 (56% K), 127 (61% K), 128 (58% K), 131 (53% O), 135 (67% K), 135 (78% K), 141 (81% O), 141 (62% K), 144 (59% K), 145 (49% O), 147 (41% O), 148 (55% O), 151 (51% K), 157 (44% K), 161 (66% K), 162 (64% K), 163 (73% K), 170 (63% K), 174 (77% K), 179 (55% K), 188 (87% K), 189 (80% K), 458 (100% O), 460 (100% O), 461 (100% O), 462 (100% O), 464 (100% O), 467 (100% O), 468 (100% O), 469 (100% O), 630 (76% O), 633 (77% O), 633 (76% O), 633 (76% O), 635 (76% O), 636 (79% O), 637 (77% O), 639 (78% O), 641 (77% O), 642 (80% O), 645 (79% O), 652 (80% O), 1033 (100% O), 1033 (100% O), 1034 (100% O), 1034 (100% O), 1142 (55% O), 1153 (56% O), 1153 (55% O), 1155 (55% O), 1156 (55% O), 1159 (55% O), 1160 (55% O), 1173 (56% O), 1195 (56% O), 1196 (55% O), 1218 (54% O), 1218 (55% O). In a polar crystal these are the transverse frequencies.", "Each element's frequency in cm⁻¹, if one of its atoms moved in every primitive cell, all in step, with the other atoms held, as a root mean square over sites and directions: K 133, S 843 and O 632. The root mean square of all the frequencies at Γ, with the three acoustic ones as zero, is 579 cm⁻¹."]}, "run_times": {"this_calculation": ["Our DFT code, r²SCAN0 DFPT Γ-point phonons with their ground state (28 atoms, 12 k-points): 27 min on 32 vCPUs (Intel Xeon).", "Our DFT code, r²SCAN DFPT Γ-point phonons with their ground state, 2 runs (28 atoms): 2.8 min (12 k-points) and 5.0 min (24 k-points) on 16 vCPUs (AMD EPYC).", "Together these used 17 vCPU-hours."]}}